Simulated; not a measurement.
{"formula": "Y3Ni2In4", "space_group": "P-6", "property": "electric field gradients and quadrupole couplings", "method": {"name": "r²SCAN", "program": "our DFT code", "known_error": "In our tests on 74 crystals, 83 quadrupole couplings of various elements lay typically 10% from the measured ones, and within 25% four times in five, though small ones can be far off."}, "notes": ["The gradients are for atoms at rest. Vzz is the tensor's principal value of largest size. A coupling is the size of eQVzz/h, for the isotope's tabulated quadrupole moment Q (Stone, IAEA, INDC(NDS)-0833, 2021). A site's number counts its element's sites in the structure's order.", "Spin–orbit coupling is left out, which can move the gradients at and beside In. In our tests it moved some heavy elements' by next to nothing, and Bi's in Bi₂Se₃ by over half."], "caution": "Some of these results are doubtful; see the notes after them.", "structure": {"cell": {"a": 7.72, "c": 3.771}, "sites": [["Y", "3j", 0.0329, 0.4191, 0], ["Ni", "1a", 0, 0, 0], ["Ni", "1d", "1/3", "2/3", 0.5], ["In", "1f", "2/3", "1/3", 0.5], ["In", "3k", 0.0017, 0.7537, 0.5]], "relaxed_in": "r²SCAN", "starting_structure": "a guess, made by putting other elements into another crystal's structure, and relaxing or resizing it with learned potentials"}, "values": {"sites": {"Y": {"Vzz_1e21_V_per_m2": 1.84, "asymmetry": 0.9}, "Ni1": {"Vzz_1e21_V_per_m2": 4.3, "asymmetry": 0.0, "isotope": "61Ni", "quadrupole_coupling_size_MHz": 16.9, "highest_NQR_line_MHz": 8.43}, "Ni2": {"Vzz_1e21_V_per_m2": 4.7, "asymmetry": 0.0, "isotope": "61Ni", "quadrupole_coupling_size_MHz": 18.4, "highest_NQR_line_MHz": 9.21}, "In1": {"Vzz_1e21_V_per_m2": 5.74, "asymmetry": 0.0, "Vzz_axis": "along c", "isotope": "115In", "quadrupole_coupling_size_MHz": 107, "highest_NQR_line_MHz": 17.8}, "In2": {"Vzz_1e21_V_per_m2": 3.75, "asymmetry": 0.93, "Vzz_axis": "at right angles to c (towards a neighbouring In)", "isotope": "115In", "quadrupole_coupling_size_MHz": 70.0, "highest_NQR_line_MHz": 10.8}}}, "ground_state": {"method": "r²SCAN", "program": "our DFT code", "energy_above_hull_meV_per_atom": 0, "magnetic_order": "none"}, "notes_on_the_results": {"notes": ["By Löwdin's projections, In1's p orbital along the axis of Vzz holds 0.80 electrons, and the two across it 0.81 each on average; In2's p orbital along the axis of Vzz holds 0.73 electrons, and the two across it 0.84 each on average. These counts move charge from anions to cations, so they compare only between sites with like neighbours, and to about 0.03 electron. In our tests an imbalance of under 0.2 electron followed the gradient poorly.", "The gradient at Ni1 and Ni2 is less sure than the known error says. In our repeats of gradients over 0.3 × 10²¹ V/m² that passed our other checks, our DFT code's and VASP's sizes differed by over a quarter at 17 of 48 sites of Ni and 12 of 44 of Ir, against 4% of all others.", "At Y, Ni1 and Ni2, a coarser mesh of k-points may change the gradient by up to a quarter, or by 0.04 × 10²¹ V/m² where it is small.", "Where the asymmetry is near 1, Vzz's sign and axis say little."]}, "run_times": {"this_property": ["Our DFT code, r²SCAN single point with electric field gradients, 2 runs (9 atoms): 19 s (1,275 k-points) and 32 s (2,376 k-points) on 16 vCPUs (AMD EPYC).", "Our DFT code, r²SCAN single point (9 atoms, 637 k-points): 45 s on 4 vCPUs (AMD EPYC).", "Together these used 17 vCPU-minutes."]}}